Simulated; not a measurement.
{"pair": "F–Ba", "atomic_numbers": [9, 56], "series": ["Short-range repulsion between F and another atom", "Short-range repulsion between Ba and another atom"], "about": "The energy of two neutral atoms as they're pushed together, over that of the separate atoms in the same method. It sets how an ion scatters and slows in plasma etching, sputtering and implantation. Each value is that of the lowest electronic state found with the nuclei at rest. A real collision can be too fast to stay in that state, and can eject electrons, and in a solid the neighbours change the last few eV.", "method": "All-electron calculations in PySCF, spin-unrestricted, with scalar relativity (spin-free X2C), Gaussian nuclei, density fitting and no spin–orbit coupling. The basis is Dyall's uncontracted all-electron triple-zeta one, to which we added even-tempered diffuse functions, and d and f functions in its gaps. It has no counterpoise correction. Of the functionals, r²SCAN is the main one, and only ωB97M-V has a term for dispersion.", "search": "At each distance r²SCAN searched the spins and the numbers of filled σ, π, δ and φ orbitals, in the like double-zeta basis, with real orbitals and the symmetry C2v. It moved one electron at a time, tried the neighbouring distances' configurations and orbitals, and tried opposite spins on the two atoms. The other methods ranked up to twelve of its configurations within 2 eV of its lowest, in that basis. Its own lowest few and each of theirs were then run in the triple-zeta basis, where each method gives its lowest. They all start from r²SCAN's orbitals, so they can miss a state that it puts higher or lacks, as where Hartree–Fock would part the two spins further, or slide into another of the same symmetry. No solution's stability was tested, so one may be a saddle point, and too high. For each free atom, up to eight within 2 eV were run in every method. A d-block atom was also run from every high-spin filling of its s and d orbitals, and of their hybrids. Under about 100 eV, Hartree–Fock then made a like search of its own for the pair, and gives the lower of its two results. MP2 and CCSD(T) weren't run on that search's states.", "correlated_methods": "CCSD(T) is unrestricted MP2 in the triple-zeta basis, plus the difference between CCSD(T) and MP2 in the double-zeta one, without its highest empty orbitals. For the pair it's the lowest over the configurations that are lowest in r²SCAN, ωB97M-V or MP2. A run with an amplitude over 0.6 has broken down, and isn't counted, for the pair or for an atom. CCSD(T) also needs the same Hartree–Fock determinant in both bases. So under 100 eV it isn't given where a jump in the difference between their MP2 correlation energies suggests otherwise, as at about 0.2% of points. MP2 and CCSD(T) correlate the outer 35 of the 65 electrons, and are given only at distances where a gap still lies between those and the rest. In MP2 tests of four heavy pairs that freeze shallow shells, that raised the repulsion by up to 4% at 20 to 110 eV, and by up to 16% at a few eV.", "formulas": "ZBL, Kr–C and Molière aren't calculations of this pair. They're the general screened Coulomb formulas that simulators of sputtering and implantation use, with the last two on Firsov's screening length, as in SDTrimSP's manual (Mutzke et al., report IPP 2019-02).", "numerical_checks": "A sample of 89 pairs was searched again, about twice as widely. Atoms with open d shells are the hardest to search, and there is one such atom in 39 of those pairs, and two in 14. Of the sample's 1845 distances, the second search was over 0.05 eV lower at 5 (at worst by 0.08 eV, for Mg–La at 2.2 Å, or 4% of its energy of 2.11 eV), and the first at 4 (at worst by 0.12 eV, for Br–Zr at 2 Å, or 7.1% of its energy of -1.67 eV). At 24 test geometries of 12 pairs, a much finer grid, exact integrals on the same density, and dropping fewer nearly dependent functions each moved r²SCAN's repulsion by at most 0.004 eV, and at most 0.7%.", "lab_check": "This sort of pair hasn't been checked against measurements, which we have only for pairs of noble gases. Pairs of noble gases missed our check against 26 curves of 14 pairs, which were fitted to the scattering of fast beams between 1954 and 1974, and mostly come from one review (Leonas, Sov. Phys. Usp. 15, 266 (1973)). At the middles of those curves, from 0.4 to 78 eV, r²SCAN's closest approach is off by a mean 5.4% (the mark was 5%, the signed mean is +3.7% and the worst 13%), CCSD(T)'s by 5.4% and the ZBL formula's by 9.7%. In its changes between pairs, of a mean 0.61 Å, r²SCAN is off by 21% (the mark was a third), with the right sign in 219 of the 222 over 0.1 Å.", "free_atoms_in_r²SCAN": {"F": {"spin": 1, "highest_filled_level_eV": -10.77}, "Ba": {"spin": 0, "highest_filled_level_eV": -3.21}}, "energies_eV": [{"distance_Å": 0.2, "r²SCAN": 8941.6, "LDA": 8925.5, "PBE0": 8939.8, "ωB97M-V": 8943.3, "Hartree–Fock": 8957.9, "MP2": 8948.9, "CCSD(T)": 8950.6, "ZBL": 9129.6, "Kr–C": 8841.6, "Molière": 8592.9}, {"distance_Å": 0.25, "r²SCAN": 5501.0, "LDA": 5487.0, "PBE0": 5500.1, "ωB97M-V": 5502.9, "Hartree–Fock": 5516.5, "MP2": 5506.8, "CCSD(T)": 5508.9, "ZBL": 5644.1, "Kr–C": 5497.5, "Molière": 5462.7}, {"distance_Å": 0.3, "r²SCAN": 3642.8, "LDA": 3630.7, "PBE0": 3642.3, "ωB97M-V": 3645.0, "Hartree–Fock": 3657.1, "MP2": 3648.6, "CCSD(T)": 3649.9, "ZBL": 3692.2, "Kr–C": 3617.3, "Molière": 3709.1}, {"distance_Å": 0.35, "r²SCAN": 2537.6, "LDA": 2527.0, "PBE0": 2537.1, "ωB97M-V": 2540.0, "Hartree–Fock": 2550.0, "MP2": 2543.6, "CCSD(T)": 2544.3, "ZBL": 2518.7, "Kr–C": 2477.7, "Molière": 2636.3}, {"distance_Å": 0.4, "r²SCAN": 1803.7, "LDA": 1794.3, "PBE0": 1803.5, "ωB97M-V": 1806.2, "Hartree–Fock": 1816.1, "MP2": 1809.6, "CCSD(T)": 1810.3, "ZBL": 1775.4, "Kr–C": 1749.6, "Molière": 1935.7}, {"distance_Å": 0.45, "r²SCAN": 1301.1, "LDA": 1292.8, "PBE0": 1301.1, "ωB97M-V": 1303.5, "Hartree–Fock": 1312.2, "MP2": 1306.6, "ZBL": 1284.9, "Kr–C": 1266.0, "Molière": 1455.2}, {"distance_Å": 0.5, "r²SCAN": 957.5, "LDA": 950.5, "PBE0": 957.6, "ωB97M-V": 959.7, "Hartree–Fock": 967.4, "MP2": 962.3, "CCSD(T)": 962.8, "ZBL": 950.4, "Kr–C": 934.7, "Molière": 1113.4}, {"distance_Å": 0.6, "r²SCAN": 553.6, "LDA": 547.3, "PBE0": 553.6, "ωB97M-V": 555.1, "Hartree–Fock": 563.0, "MP2": 557.5, "CCSD(T)": 557.9, "ZBL": 547.2, "Kr–C": 535.0, "Molière": 676.4}, {"distance_Å": 0.7, "r²SCAN": 341.4, "LDA": 336.4, "PBE0": 341.3, "ωB97M-V": 342.5, "Hartree–Fock": 349.1, "MP2": 344.0, "CCSD(T)": 344.6, "ZBL": 331.9, "Kr–C": 322.3, "Molière": 425.0}, {"distance_Å": 0.8, "r²SCAN": 208.4, "LDA": 204.4, "PBE0": 208.6, "ωB97M-V": 209.6, "Hartree–Fock": 215.6, "MP2": 210.7, "CCSD(T)": 211.3, "ZBL": 209.3, "Kr–C": 201.8, "Molière": 273.2}, {"distance_Å": 0.9, "r²SCAN": 123.8, "LDA": 120.8, "PBE0": 124.0, "ωB97M-V": 124.8, "Hartree–Fock": 129.1, "MP2": 125.4, "CCSD(T)": 125.9, "ZBL": 135.9, "Kr–C": 130.2, "Molière": 178.6}, {"distance_Å": 1.0, "r²SCAN": 72.62, "LDA": 70.31, "PBE0": 72.85, "ωB97M-V": 73.5, "Hartree–Fock": 76.68, "MP2": 73.84, "CCSD(T)": 74.21, "ZBL": 90.42, "Kr–C": 85.91, "Molière": 118.3}, {"distance_Å": 1.1, "r²SCAN": 42.16, "LDA": 40.3, "PBE0": 42.4, "ωB97M-V": 42.93, "Hartree–Fock": 45.49, "MP2": 43.15, "CCSD(T)": 43.45, "ZBL": 61.4, "Kr–C": 57.7, "Molière": 79.11}, {"distance_Å": 1.2, "r²SCAN": 23.95, "LDA": 22.38, "PBE0": 24.19, "ωB97M-V": 24.63, "Hartree–Fock": 26.86, "MP2": 24.8, "CCSD(T)": 25.07, "ZBL": 42.43, "Kr–C": 39.3, "Molière": 53.36}, {"distance_Å": 1.3, "r²SCAN": 12.85, "LDA": 11.48, "PBE0": 13.1, "ωB97M-V": 13.48, "Hartree–Fock": 15.53, "MP2": 13.61, "CCSD(T)": 13.87, "ZBL": 29.8, "Kr–C": 27.05, "Molière": 36.24}, {"distance_Å": 1.4, "r²SCAN": 5.881, "LDA": 4.654, "PBE0": 6.135, "ωB97M-V": 6.476, "Hartree–Fock": 8.431, "MP2": 6.545, "CCSD(T)": 6.821, "ZBL": 21.23, "Kr–C": 18.79, "Molière": 24.76}, {"distance_Å": 1.5, "r²SCAN": 1.352, "LDA": 0.228, "PBE0": 1.614, "ωB97M-V": 1.928, "Hartree–Fock": 3.815, "MP2": 1.927, "CCSD(T)": 2.225, "ZBL": 15.33, "Kr–C": 13.14, "Molière": 17.01}, {"distance_Å": 1.6, "r²SCAN": -1.658, "LDA": -2.696, "PBE0": -1.385, "ωB97M-V": -1.097, "Hartree–Fock": 0.726, "MP2": -1.166, "CCSD(T)": -0.848, "ZBL": 11.21, "Kr–C": 9.241, "Molière": 11.73}, {"distance_Å": 1.8, "r²SCAN": -4.951, "LDA": -5.832, "PBE0": -4.651, "ωB97M-V": -4.423, "Hartree–Fock": -2.745, "MP2": -4.581, "CCSD(T)": -4.248, "ZBL": 6.198, "Kr–C": 4.636, "Molière": 5.648}], "closest_approach": {"about": "The turning point of a head-on collision with that energy in the centre-of-mass frame, by interpolating each method's energies.", "values": [{"energy_eV": 1, "distance_Å": {"r²SCAN": 1.51, "LDA": 1.479, "PBE0": 1.517, "ωB97M-V": 1.527, "Hartree–Fock": 1.589, "MP2": 1.526, "CCSD(T)": 1.535, "ZBL": 2.505, "Kr–C": 2.259, "Molière": 2.286}, "formulas'_errors_in_%_of_r²SCAN's_distance": {"ZBL": 65.9, "Kr–C": 49.6, "Molière": 51.4}, "of_the_methods_but_Hartree–Fock": {"spread_in_%_of_r²SCAN's_distance": 3.7, "against_ZBL": "all stop the atoms closer together"}}, {"energy_eV": 3, "distance_Å": {"r²SCAN": 1.459, "LDA": 1.433, "PBE0": 1.465, "ωB97M-V": 1.472, "Hartree–Fock": 1.523, "MP2": 1.473, "CCSD(T)": 1.48, "ZBL": 2.064, "Kr–C": 1.928, "Molière": 1.976}, "formulas'_errors_in_%_of_r²SCAN's_distance": {"ZBL": 41.5, "Kr–C": 32.2, "Molière": 35.5}, "of_the_methods_but_Hartree–Fock": {"spread_in_%_of_r²SCAN's_distance": 3.2, "against_ZBL": "all stop the atoms closer together"}}, {"energy_eV": 10, "distance_Å": {"r²SCAN": 1.336, "LDA": 1.318, "PBE0": 1.339, "ωB97M-V": 1.344, "Hartree–Fock": 1.374, "MP2": 1.346, "CCSD(T)": 1.349, "ZBL": 1.637, "Kr–C": 1.577, "Molière": 1.643}, "formulas'_errors_in_%_of_r²SCAN's_distance": {"ZBL": 22.6, "Kr–C": 18.1, "Molière": 23.0}, "of_the_methods_but_Hartree–Fock": {"spread_in_%_of_r²SCAN's_distance": 2.3, "against_ZBL": "all stop the atoms closer together"}}, {"energy_eV": 30, "distance_Å": {"r²SCAN": 1.161, "LDA": 1.151, "PBE0": 1.162, "ωB97M-V": 1.165, "Hartree–Fock": 1.179, "MP2": 1.166, "CCSD(T)": 1.168, "ZBL": 1.298, "Kr–C": 1.272, "Molière": 1.349}, "formulas'_errors_in_%_of_r²SCAN's_distance": {"ZBL": 11.8, "Kr–C": 9.6, "Molière": 16.2}, "of_the_methods_but_Hartree–Fock": {"spread_in_%_of_r²SCAN's_distance": 1.4, "against_ZBL": "all stop the atoms closer together"}}, {"energy_eV": 100, "distance_Å": {"r²SCAN": 0.94, "LDA": 0.935, "PBE0": 0.941, "ωB97M-V": 0.942, "Hartree–Fock": 0.949, "MP2": 0.943, "CCSD(T)": 0.944, "ZBL": 0.975, "Kr–C": 0.963, "Molière": 1.041}, "formulas'_errors_in_%_of_r²SCAN's_distance": {"ZBL": 3.7, "Kr–C": 2.4, "Molière": 10.8}, "of_the_methods_but_Hartree–Fock": {"spread_in_%_of_r²SCAN's_distance": 0.9, "against_ZBL": "all stop the atoms closer together"}}, {"energy_eV": 300, "distance_Å": {"r²SCAN": 0.727, "LDA": 0.723, "PBE0": 0.727, "ωB97M-V": 0.727, "Hartree–Fock": 0.732, "MP2": 0.728, "CCSD(T)": 0.729, "ZBL": 0.721, "Kr–C": 0.715, "Molière": 0.778}, "formulas'_errors_in_%_of_r²SCAN's_distance": {"ZBL": -0.7, "Kr–C": -1.6, "Molière": 7.2}, "of_the_methods_but_Hartree–Fock": {"spread_in_%_of_r²SCAN's_distance": 0.7, "against_ZBL": "all stop the atoms farther apart"}}, {"energy_eV": 1000, "distance_Å": {"r²SCAN": 0.4927, "LDA": 0.4915, "PBE0": 0.4927, "ωB97M-V": 0.4931, "Hartree–Fock": 0.4944, "MP2": 0.4935, "CCSD(T)": 0.4935, "ZBL": 0.4913, "Kr–C": 0.4886, "Molière": 0.521}, "formulas'_errors_in_%_of_r²SCAN's_distance": {"ZBL": -0.3, "Kr–C": -0.8, "Molière": 5.7}, "of_the_methods_but_Hartree–Fock": {"spread_in_%_of_r²SCAN's_distance": 0.4, "against_ZBL": "all stop the atoms farther apart"}}, {"energy_eV": 3000, "distance_Å": {"r²SCAN": 0.3263, "LDA": 0.3258, "PBE0": 0.3263, "ωB97M-V": 0.3264, "Hartree–Fock": 0.3269, "MP2": 0.3266, "CCSD(T)": 0.3266, "ZBL": 0.3265, "Kr–C": 0.3242, "Molière": 0.3304}, "formulas'_errors_in_%_of_r²SCAN's_distance": {"ZBL": 0.1, "Kr–C": -0.7, "Molière": 1.3}, "of_the_methods_but_Hartree–Fock": {"spread_in_%_of_r²SCAN's_distance": 0.3, "against_ZBL": "they disagree on the sign"}}]}, "momentum_transfer_cross_section": {"about": "The classical scattering integral of 1 − cos θ over the impact area, at that energy in the centre-of-mass frame, by our own quadrature. A calculated curve counts only where it's positive, so the pair's attraction is left out. The nuclear stopping is the energy that the moving atom loses to one at rest, integrated over the impact area, and so is that area times half its loss in a head-on collision. It's for the elements' mean masses, and leaves out electronic stopping.", "values": [{"energy_eV": 100, "area_Å²": {"r²SCAN": 3.21, "LDA": 3.17, "PBE0": 3.21, "ωB97M-V": 3.22, "Hartree–Fock": 3.27, "MP2": 3.23, "CCSD(T)": 3.23, "ZBL": 3.57, "Kr–C": 3.48, "Molière": 4.02}, "formulas'_errors_in_%_of_r²SCAN's_area": {"ZBL": 11.3, "Kr–C": 8.4, "Molière": 25.2}, "nuclear_stopping": {"F on Ba": {"energy_in_the_laboratory_eV": 114, "eV_Å²": {"r²SCAN": 78.0, "ZBL": 86.8}}, "Ba on F": {"energy_in_the_laboratory_eV": 823, "eV_Å²": {"r²SCAN": 564.0, "ZBL": 627.0}}}}, {"energy_eV": 300, "area_Å²": {"r²SCAN": 2.02, "LDA": 2.0, "PBE0": 2.02, "ωB97M-V": 2.02, "Hartree–Fock": 2.05, "MP2": 2.03, "CCSD(T)": 2.03, "ZBL": 2.02, "Kr–C": 1.99, "Molière": 2.35}, "formulas'_errors_in_%_of_r²SCAN's_area": {"ZBL": 0.2, "Kr–C": -1.7, "Molière": 16.5}, "nuclear_stopping": {"F on Ba": {"energy_in_the_laboratory_eV": 342, "eV_Å²": {"r²SCAN": 147.0, "ZBL": 148.0}}, "Ba on F": {"energy_in_the_laboratory_eV": 2469, "eV_Å²": {"r²SCAN": 1060.0, "ZBL": 1070.0}}}}, {"energy_eV": 1000, "area_Å²": {"r²SCAN": 1.0, "LDA": 0.996, "PBE0": 1.0, "ωB97M-V": 1.0, "Hartree–Fock": 1.01, "MP2": 1.01, "CCSD(T)": 1.01, "ZBL": 0.984, "Kr–C": 0.971, "Molière": 1.13}, "formulas'_errors_in_%_of_r²SCAN's_area": {"ZBL": -1.8, "Kr–C": -3.1, "Molière": 13.2}, "nuclear_stopping": {"F on Ba": {"energy_in_the_laboratory_eV": 1138, "eV_Å²": {"r²SCAN": 244.0, "ZBL": 239.0}}, "Ba on F": {"energy_in_the_laboratory_eV": 8228, "eV_Å²": {"r²SCAN": 1760.0, "ZBL": 1730.0}}}}, {"energy_eV": 3000, "area_Å²": {"r²SCAN": 0.465, "LDA": 0.463, "PBE0": 0.465, "ωB97M-V": 0.465, "Hartree–Fock": 0.467, "MP2": 0.466, "CCSD(T)": 0.466, "ZBL": 0.459, "Kr–C": 0.454, "Molière": 0.495}, "formulas'_errors_in_%_of_r²SCAN's_area": {"ZBL": -1.3, "Kr–C": -2.4, "Molière": 6.5}, "nuclear_stopping": {"F on Ba": {"energy_in_the_laboratory_eV": 3415, "eV_Å²": {"r²SCAN": 339.0, "ZBL": 335.0}}, "Ba on F": {"energy_in_the_laboratory_eV": 24685, "eV_Å²": {"r²SCAN": 2450.0, "ZBL": 2420.0}}}}]}, "electronic_states": {"about": "In r²SCAN. The screening is the energy as a share of the bare nuclei's repulsion. The spin is the excess of electrons with one spin over those with the other, or 2S. Where S² is well over S(S + 1), the determinant mixes several spin states, and its spin needn't be the true ground state's. Other methods' spins are given where their lowest configuration's differs. A dipole is positive if the second atom's end is. The next configuration's energy is over the lowest's, and is given only where one that was run lies within 1 eV. It has to differ in its numbers of σ, π, δ or φ electrons, or of doubly filled orbitals.", "values": [{"distance_Å": 0.2, "screening": 0.246, "electrons": "25 σ, 28 π, 12 δ", "spin": 1, "S²": 0.75, "highest_filled_level_eV": -2.9, "dipole_D": 3.21, "starts_tried": 13}, {"distance_Å": 0.25, "screening": 0.189, "electrons": "25 σ, 28 π, 12 δ", "spin": 1, "S²": 0.75, "highest_filled_level_eV": -2.87, "dipole_D": 2.02, "starts_tried": 15}, {"distance_Å": 0.3, "screening": 0.151, "electrons": "26 σ, 28 π, 11 δ", "spin": 1, "S²": 0.75, "highest_filled_level_eV": -3.1, "dipole_D": 2.92, "starts_tried": 16}, {"distance_Å": 0.35, "screening": 0.122, "electrons": "27 σ, 28 π, 10 δ", "spin": 3, "S²": 3.75, "highest_filled_level_eV": -2.27, "dipole_D": -1.5, "next_configuration_eV": 0.05, "starts_tried": 19}, {"distance_Å": 0.4, "screening": 0.0994, "electrons": "26 σ, 29 π, 10 δ", "spin": 3, "S²": 3.75, "highest_filled_level_eV": -1.93, "dipole_D": -0.85, "next_configuration_eV": 0.08, "starts_tried": 22}, {"distance_Å": 0.45, "screening": 0.0807, "electrons": "26 σ, 29 π, 10 δ", "spin": 3, "S²": 3.76, "highest_filled_level_eV": -2.27, "dipole_D": -0.52, "next_configuration_eV": 0.77, "starts_tried": 28}, {"distance_Å": 0.5, "screening": 0.066, "electrons": "27 σ, 29 π, 9 δ", "spin": 3, "S²": 3.77, "highest_filled_level_eV": -3.05, "dipole_D": 0.23, "next_configuration_eV": 0.78, "starts_tried": 24}, {"distance_Å": 0.6, "screening": 0.0458, "electrons": "28 σ, 28 π, 9 δ", "spin": 1, "S²": 0.76, "highest_filled_level_eV": -3.41, "dipole_D": 3.96, "spin_in_other_methods": {"Hartree–Fock": 3}, "next_configuration_eV": 0.18, "starts_tried": 19}, {"distance_Å": 0.7, "screening": 0.0329, "electrons": "29 σ, 28 π, 8 δ", "spin": 1, "S²": 0.75, "highest_filled_level_eV": -3.12, "dipole_D": 4.58, "next_configuration_eV": 0.62, "starts_tried": 16}, {"distance_Å": 0.8, "screening": 0.023, "electrons": "29 σ, 28 π, 8 δ", "spin": 1, "S²": 0.76, "highest_filled_level_eV": -2.36, "dipole_D": 2.23, "next_configuration_eV": 0.53, "starts_tried": 14}, {"distance_Å": 0.9, "screening": 0.0154, "electrons": "29 σ, 28 π, 8 δ", "spin": 1, "S²": 0.75, "highest_filled_level_eV": -2.35, "dipole_D": 0.3, "next_configuration_eV": 0.67, "starts_tried": 8}, {"distance_Å": 1.0, "screening": 0.01, "electrons": "29 σ, 28 π, 8 δ", "spin": 1, "S²": 0.75, "highest_filled_level_eV": -2.31, "dipole_D": -0.87, "next_configuration_eV": 0.73, "starts_tried": 8}, {"distance_Å": 1.1, "screening": 0.00639, "electrons": "29 σ, 28 π, 8 δ", "spin": 1, "S²": 0.75, "highest_filled_level_eV": -2.29, "dipole_D": -1.84, "next_configuration_eV": 0.81, "starts_tried": 8}, {"distance_Å": 1.2, "screening": 0.00396, "electrons": "29 σ, 28 π, 8 δ", "spin": 1, "S²": 0.75, "highest_filled_level_eV": -2.28, "dipole_D": -2.41, "next_configuration_eV": 0.91, "starts_tried": 8}, {"distance_Å": 1.3, "screening": 0.0023, "electrons": "29 σ, 28 π, 8 δ", "spin": 1, "S²": 0.75, "highest_filled_level_eV": -2.3, "dipole_D": -2.51, "starts_tried": 8}, {"distance_Å": 1.4, "screening": 0.00113, "electrons": "29 σ, 28 π, 8 δ", "spin": 1, "S²": 0.75, "highest_filled_level_eV": -2.34, "dipole_D": -2.2, "starts_tried": 8}, {"distance_Å": 1.5, "screening": 0.000279, "electrons": "29 σ, 28 π, 8 δ", "spin": 1, "S²": 0.75, "highest_filled_level_eV": -2.4, "dipole_D": -1.65, "starts_tried": 8}, {"distance_Å": 1.6, "screening": -0.000366, "electrons": "29 σ, 28 π, 8 δ", "spin": 1, "S²": 0.75, "highest_filled_level_eV": -2.48, "dipole_D": -0.99, "starts_tried": 8}, {"distance_Å": 1.8, "screening": -0.00123, "electrons": "29 σ, 28 π, 8 δ", "spin": 1, "S²": 0.75, "highest_filled_level_eV": -2.66, "dipole_D": 0.43, "starts_tried": 8}]}, "convergence_with_the_basis": [{"distance_Å": 0.35, "r²SCAN_eV": {"double_zeta": 2569.9, "triple_zeta": 2537.6, "quadruple_zeta": 2530.1}, "triple_over_quadruple_in_%": 0.3}, {"distance_Å": 0.7, "r²SCAN_eV": {"double_zeta": 348.7, "triple_zeta": 341.4, "quadruple_zeta": 340.5}, "triple_over_quadruple_in_%": 0.3}, {"distance_Å": 1.2, "r²SCAN_eV": {"double_zeta": 24.75, "triple_zeta": 23.95, "quadruple_zeta": 23.82}, "triple_over_quadruple_in_%": 0.5}, {"distance_Å": 1.5, "r²SCAN_eV": {"double_zeta": 1.535, "triple_zeta": 1.352, "quadruple_zeta": 1.295}, "triple_over_quadruple_in_%": 4.4}], "against_VASP": {"about": "How close VASP's PAW files can come. These are other runs than those above: r²SCAN without spin and with Fermi smearing of 0.3 eV, for the pair and its atoms, so that both codes treat spin and occupations alike. The values are free energies. VASP had its PBE-made files, a cubic box of 11 Å and the stated cutoff. Its error is against PySCF with all electrons, and includes those of its frozen cores, its overlapping spheres, its cutoff and its box, and that of PySCF's basis. The box's reached 3.5% in tests with Cs, at 3 eV. VASP's error is given as a percentage only where the all-electron repulsion is over 3 eV. A null is a run that didn't converge or finish, as VASP's may not where its spheres overlap far.", "values": [{"distance_Å": 0.8, "all_electrons_eV": 207.7, "VASP_eV": {"F and Ba_sv at 400 eV": 255.0, "F_h_GW and Ba_sv_GW at 900 eV": 229.7}, "error_in_%": {"F and Ba_sv at 400 eV": 22.8, "F_h_GW and Ba_sv_GW at 900 eV": 10.6}}, {"distance_Å": 0.9, "all_electrons_eV": 123.1, "VASP_eV": {"F and Ba_sv at 400 eV": 169.8, "F_h_GW and Ba_sv_GW at 900 eV": 134.9}, "error_in_%": {"F and Ba_sv at 400 eV": 37.9, "F_h_GW and Ba_sv_GW at 900 eV": 9.5}}, {"distance_Å": 1.0, "all_electrons_eV": 71.98, "VASP_eV": {"F and Ba_sv at 400 eV": 111.0, "F_h_GW and Ba_sv_GW at 900 eV": 76.73}, "error_in_%": {"F and Ba_sv at 400 eV": 54.2, "F_h_GW and Ba_sv_GW at 900 eV": 6.6}}, {"distance_Å": 1.1, "all_electrons_eV": 41.54, "VASP_eV": {"F and Ba_sv at 400 eV": 70.14, "F_h_GW and Ba_sv_GW at 900 eV": 43.32}, "error_in_%": {"F and Ba_sv at 400 eV": 68.9, "F_h_GW and Ba_sv_GW at 900 eV": 4.3}}, {"distance_Å": 1.2, "all_electrons_eV": 23.34, "VASP_eV": {"F and Ba_sv at 400 eV": 42.39, "F_h_GW and Ba_sv_GW at 900 eV": 24.12}, "error_in_%": {"F and Ba_sv at 400 eV": 81.6, "F_h_GW and Ba_sv_GW at 900 eV": 3.3}}, {"distance_Å": 1.3, "all_electrons_eV": 12.26, "VASP_eV": {"F and Ba_sv at 400 eV": 24.08, "F_h_GW and Ba_sv_GW at 900 eV": 12.61}, "error_in_%": {"F and Ba_sv at 400 eV": 96.3, "F_h_GW and Ba_sv_GW at 900 eV": 2.8}}, {"distance_Å": 1.4, "all_electrons_eV": 5.308, "VASP_eV": {"F and Ba_sv at 400 eV": 12.34, "F_h_GW and Ba_sv_GW at 900 eV": 5.457}, "error_in_%": {"F and Ba_sv at 400 eV": 132.5, "F_h_GW and Ba_sv_GW at 900 eV": 2.8}}, {"distance_Å": 1.5, "all_electrons_eV": 0.791, "VASP_eV": {"F and Ba_sv at 400 eV": 4.951, "F_h_GW and Ba_sv_GW at 900 eV": 0.854}}, {"distance_Å": 1.6, "all_electrons_eV": -2.207, "VASP_eV": {"F and Ba_sv at 400 eV": 0.31, "F_h_GW and Ba_sv_GW at 900 eV": -2.18}}, {"distance_Å": 1.8, "all_electrons_eV": -5.482, "VASP_eV": {"F and Ba_sv at 400 eV": -4.468, "F_h_GW and Ba_sv_GW at 900 eV": -5.463}}, {"distance_Å": 2.0, "all_electrons_eV": -6.691, "VASP_eV": {"F and Ba_sv at 400 eV": -6.245, "F_h_GW and Ba_sv_GW at 900 eV": -6.661}}]}, "notes_on_the_results": {"doubts": ["CCSD(T) gave no result at 0.45 Å, as it or its Hartree–Fock run didn't converge, or its frozen orbitals had no gap above them in the smaller basis."]}, "run_times": ["a free atom's levels in PySCF, in r²SCAN and then Hartree–Fock, to choose its frozen core, 2 runs (1 atoms): 3 to 6 s each on 16 vCPUs (AMD EPYC).", "all-electron runs of a free atom in PySCF: a search of its configurations in r²SCAN, and then LDA, PBE0, ωB97M-V, Hartree–Fock, MP2 and CCSD(T), 2 runs (1 atoms): 6 to 151 s each on 16 vCPUs (AMD EPYC).", "all-electron runs of the pair at each distance in PySCF: a search of its configurations in r²SCAN, and then LDA, PBE0, ωB97M-V, Hartree–Fock, MP2 and CCSD(T) (2 atoms): 2,719 s on 32 vCPUs (Intel Xeon).", "a search of the pair's configurations, in all-electron Hartree–Fock in PySCF (2 atoms): 258 s on 16 vCPUs (AMD EPYC).", "all-electron r²SCAN single points without spin in PySCF, of the pair and its atoms (2 atoms): 83 s on 16 vCPUs (AMD EPYC)."]}